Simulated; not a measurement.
{"formula": "B6As", "space_group": "R-3m", "property": "Seebeck coefficient against doping and temperature", "of": {"carriers": "electrons"}, "method": {"name": "Boltzmann equation at a constant relaxation time, on HSE06's bands with spin–orbit coupling, as our own script fitted them to its levels and r²SCAN's", "program": "The DFT code and BoltzTraP2 26.3.1"}, "notes": ["BoltzTraP2 interpolated the bands from 349 k-points that symmetry leaves distinct, and misses further points near the edges by about 4 meV.", "Each mass is that of one parabolic band with as many electrons and the same conductivity or Seebeck coefficient.", "The values without an axis are for grains of all orientations side by side.", "While one sign of carrier conducts, the coefficient depends on how the relaxation time changes with energy, and not on its length. The second set of values has scattering in proportion to the density of states, which in doped crystals missed measurements by more, nearly always falling short, and sometimes had the wrong sign.", "The highest power factor is sought among the dopings of 10¹⁷ to 10²¹ per cm³ that give the coefficient the carriers' own sign, and leave the Fermi level within 0.5 eV of the gap.", "Doping only moves the Fermi level in the static crystal's bands, which is crude at 10²¹ per cm³. Phonon drag and polarons are left out, and whether the crystal can be so doped or so heated isn't calculated.", "The remaining notes are on the crystal's structure and ground state.", "The gap in r²SCAN is typically 20 to 30% too narrow, by our tests."], "caution": "Some of these results are doubtful; see the notes after them.", "structure": {"cell": {"a": 6.132, "c": 11.896}, "sites": [["B", "18h", 0.1033, 0.8967, 0.3816], ["B", "18h", 0.1503, 0.8497, 0.5279], ["As", "6c", 0, 0, 0.1004]], "relaxed_in": "r²SCAN", "starting_structure": "a calculated one from the Materials Project"}, "values": {"net_doping_per_cm3": [1e+18, 1e+19, 1e+20, 1e+21], "seebeck_coefficient_microvolt_per_K": {"300 K": [-477, -282, -112, -32], "600 K": [-571, -374, -188, -64], "900 K": [-629, -432, -240, -93]}, "seebeck_coefficient_with_scattering_by_density_of_states_microvolt_per_K": {"300 K": [-427, -235, -77, -10], "600 K": [-517, -320, -138, -22], "900 K": [-569, -371, -182, -38]}, "seebeck_coefficient_by_axis_microvolt_per_K": {"a": {"300 K": [-477, -282, -112, -31], "600 K": [-571, -374, -189, -61], "900 K": [-629, -431, -240, -89]}, "c": {"300 K": [-477, -282, -112, -32], "600 K": [-570, -373, -188, -66], "900 K": [-629, -432, -241, -96]}}, "conductivity_over_relaxation_time_1e18_per_ohm_m_s": {"300 K": [0.085, 0.85, 8.3, 74], "600 K": [0.083, 0.82, 8.1, 72], "900 K": [0.08, 0.8, 7.8, 70]}, "conductivity_over_relaxation_time_by_axis_1e18_per_ohm_m_s": {"a": {"300 K": [0.06, 0.6, 5.8, 52], "600 K": [0.058, 0.58, 5.7, 51], "900 K": [0.056, 0.56, 5.5, 49]}, "c": {"300 K": [0.14, 1.4, 13, 120], "600 K": [0.13, 1.3, 13, 110], "900 K": [0.13, 1.3, 12, 110]}}, "fermi_level_above_the_conduction_band_bottom_eV": {"300 K": [-0.08, -0.02, 0.08, 0.36], "600 K": [-0.21, -0.09, 0.05, 0.35], "900 K": [-0.37, -0.19, 0.01, 0.33]}, "conductivity_mass_in_electron_masses": {"300 K": [0.33, 0.33, 0.34, 0.38], "600 K": [0.34, 0.34, 0.35, 0.39], "900 K": [0.35, 0.35, 0.36, 0.4]}, "seebeck_mass_in_electron_masses": {"300 K": [0.88, 0.88, 0.89, 1.1], "600 K": [0.91, 0.91, 0.93, 1.1], "900 K": [0.95, 0.96, 0.97, 1.1]}, "highest_power_factor_over_relaxation_time_1e10_W_per_m_K2_s": {"300 K": 11, "600 K": 32, "900 K": 62}, "doping_at_that_power_factor_per_cm3": {"300 K": 8e+19, "600 K": 3e+20, "900 K": 6e+20}, "seebeck_coefficient_at_that_power_factor_microvolt_per_K": {"300 K": -128, "600 K": -118, "900 K": -120}, "gap_of_these_bands_eV": 3.4}, "ground_state": {"method": "r²SCAN", "program": "dft", "energy_above_hull_meV_per_atom": 0, "magnetic_order": "none"}, "notes_on_the_results": {"notes": ["The bands are r²SCAN's, corrected by a fit to HSE06's own levels at 51 k-points. Near the edges the fit misses a point that is left out of it by about 4 meV, on average.", "The bands have a gap of 3.40 eV, against a gap of 2.88 eV in r²SCAN with spin–orbit coupling.", "Within 0.3 eV of their bottom, the conduction bands have minima at the zone-boundary point k = (0.5, 0, 0.5) (3 valleys) and at the zone-boundary point k = (0, 0, 1.5) (one valley, 0.15 eV higher). Here k is in the reciprocal axes of the conventional cell. Valleys with a barrier of under 15 meV between them count as one."], "on_the_method": {"known_error": "In our only tests with gaps over 1 eV in r²SCAN, on three oxides and TiCoSb, whose gaps reach 2.2 eV, it fell short of all 14 measured coefficients, typically by a third."}}, "run_times": {"this_property": ["r²SCAN+SOC single point with band energies, 6 runs (14 atoms, 80 k-points): from 6 s (bands at 10 k-points) to 18 s (bands at 152 k-points) on 16 vCPUs (AMD EPYC), summing to 67 s.", "r²SCAN+SOC single point with band energies (14 atoms, 80 k-points, bands at 3 k-points): 11 s on 4 vCPUs (AMD EPYC).", "Gaussian-process model of a hybrid's correction to the bands, 3 runs: 1 to 2 s each on 4 vCPUs (Intel Xeon), summing to 5 s.", "HSE06+SOC single point with band energies, 2 runs (14 atoms, 50 k-points, light settings): 65 s (bands at 23 k-points) and 65 s (bands at 18 k-points) on 16 vCPUs (AMD EPYC).", "BoltzTraP2, band interpolation and Boltzmann transport (14 atoms, 7 bands, 349 irreducible k-points): 6 s on 4 vCPUs (Intel Xeon).", "BoltzTraP2, band interpolation and search for valleys (14 atoms, 7 bands, 349 irreducible k-points): 3 s on 4 vCPUs (Intel Xeon).", "Together these used 54 vCPU-minutes."]}}